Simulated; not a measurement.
{"formula": "Cs2Pt3USe6", "space_group": "Fmmm", "property": "electric field gradients and quadrupole couplings", "method": {"name": "r²SCAN+rVV10", "program": "dft", "known_error": "In our tests on 74 crystals, none a known magnet or with a U, 83 quadrupole couplings lay typically 10% from the measured ones, but small ones can be far off, and in four salts with nearly degenerate d orbitals Fe's Mössbauer splittings were mostly 1.6 to 3 times too large."}, "notes": ["The gradients are for atoms at rest. Vzz is the tensor's principal value of largest size. A coupling is the size of eQVzz/h, for the isotope's tabulated quadrupole moment Q (Stone, IAEA, INDC(NDS)-0833, 2021). A site's number counts its element's sites in the structure's order.", "Spin–orbit coupling is left out, which can move the gradients at and beside Pt and U. In our tests it moved some heavy elements' by next to nothing, and Bi's in Bi₂Se₃ by over half.", "The gradients are those of the magnetic state, whose order, uneven filling of the orbitals or slight distortion can give a site a gradient or an asymmetry that the structure's symmetry forbids. Where it makes a site's atoms differ, the largest is given. An NQR line leaves out the hyperfine field of that order, which would split it.", "The remaining notes are on the crystal's structure and ground state.", "A partly filled 5f shell has several states in r²SCAN, and a calculation can end in one that is up to 0.1 eV per atom above the lowest, with another gap and another ranking of the magnetic orders.", "The ground state's moments on uranium are the spins alone, without the orbital moments that spin–orbit coupling brings. The real moments on uranium, and their order, may be quite different, or they may vanish.", "r²SCAN puts the filled 5f levels of uranium too high and the empty ones too low, so the real gap may be much wider than r²SCAN's.", "r²SCAN+rVV10 can choose the wrong magnetic order, or give one to a crystal that really has none."], "caution": "Some of these results are doubtful; see the notes after them.", "values": {"sites": {"Cs1": {"Vzz_1e21_V_per_m2": 1.65, "asymmetry": 0.91, "Vzz_axis": "along a", "isotope": "133Cs", "quadrupole_coupling_size_MHz": 0.136, "highest_NQR_line_MHz": 0.027}, "Cs2": {"Vzz_1e21_V_per_m2": 4.88, "asymmetry": 0.02, "Vzz_axis": "along b", "isotope": "133Cs", "quadrupole_coupling_size_MHz": 0.405, "highest_NQR_line_MHz": 0.087}, "Pt1": {"Vzz_1e21_V_per_m2": null}, "Pt2": {"Vzz_1e21_V_per_m2": null}, "U": {"Vzz_1e21_V_per_m2": null}, "Se1": {"Vzz_1e21_V_per_m2": -24.6, "asymmetry": 0.21}, "Se2": {"Vzz_1e21_V_per_m2": -25.5, "asymmetry": 0.19}}}, "structure": {"cell": {"a": 10.106, "b": 15.452, "c": 17.65}, "sites": [["Cs", "8f", 0.25, 0.25, 0.25], ["Cs", "8h", 0, 0.1857, 0], ["Pt", "8g", 0.3333, 0, 0], ["Pt", "16n", 0.1669, 0, 0.1618], ["U", "8i", 0, 0, 0.3324], ["Se", "16m", 0, 0.1086, 0.1994], ["Se", "32p", 0.191, 0.1105, 0.4004]], "relaxed_in": "r²SCAN+rVV10", "starting_structure": "a measured one from the Crystallography Open Database"}, "ground_state": {"method": "r²SCAN+rVV10", "program": "dft", "energy_above_hull_meV_per_atom": 0, "magnetic_order": "ferromagnetic", "kind_of_order_is_decided_in_this_method": false}, "notes_on_the_results": {"notes": ["In 10²¹ V/m², Vzz comes out as −4.15 (asymmetry 0.90) at Pt1 and −5.24 (asymmetry 0.77) at Pt2. That isn't given as a value, since it's what is left of large parts that cancel, on which our codes have disagreed.", "In 10²¹ V/m², Vzz comes out as +7.22 (asymmetry 0.17) at U. That isn't given as a value, since the f shell may be partly filled, and this calculation can't be relied on for which of its orbitals are filled.", "Where the asymmetry is near 1, Vzz's sign and axis say little.", "The remaining notes are on the crystal's structure and ground state.", "The magnetic order is undecided, since the lowest states are too close to rank with confidence.", "The gap depends on the order: in r²SCAN+rVV10 and on the same k-points, another state, with opposed spins and no net moment, has a gap that is 0.18 eV wider.", "The ground state's band edges weren't searched for again with spin–orbit coupling, so its gap with that may be too wide."]}, "run_times": {"this_property": ["r²SCAN+rVV10 single point with electric field gradients (24 atoms, 4×4×4 k-mesh, spin-polarised): 2.3 min on 16 vCPUs (AMD EPYC)."]}}